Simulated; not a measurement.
{"title": "On bare α-Al₂O₃(0001), one Al atom takes 2 hfac", "sort": "removal by an acid", "process": "A model of a step in thermal atomic layer etching. Materials and reagents are varied systematically, so this pair needn't be a known or workable etch.", "surface": "bare α-Al₂O₃(0001). The reacting atom is one of the top Al atoms, chosen for its low coordination. It starts with 3 O as neighbours.", "notation": "Each energy is that of its equation's right side less the left, so it's negative where energy is released. What isn't in square brackets is a gas. hfac is hexafluoroacetylacetonate.", "series": [{"series": "On oxides, a metal atom takes 2 hfac", "what_changes": "the surface", "here": "bare α-Al₂O₃(0001)"}, {"series": "On bare α-Al₂O₃(0001), one Al atom takes 2 of an anionic ligand", "what_changes": "the ligand", "here": "hfac"}, {"series": "On bare α-Al₂O₃(0001), one Al atom takes one hfac after another", "what_changes": "their number", "here": 2}], "method": {"slab": "The slab was cut from the bulk crystal, with 4 Al–O₃–Al layers, of which the lowest is held. Its back is bare and relaxed. For this record DFT relaxed all but the 35 held atoms of the slab's 140 (Al₅₆O₈₄), in a periodic cell of 12.58 by 12.58 Å at 120° (1.37 nm²) that is 27.5 Å high.", "dft": "Plane-wave PAW DFT in our DFT code, with a cutoff of 570 eV (around which the plane waves fade out), the Γ point alone, Gaussian smearing of 0.02 eV and a dipole correction. Each gas is one molecule in a box, at the same cutoff. Structures were converged on r²SCAN+rVV10's own forces, to 0.03 eV/Å unless a doubt says otherwise, by our optimiser, in which a learned potential only chooses the next point. Each energy is then a single point with a search for lower electronic states, magnetic ones included. The values in HSE06-D3(BJ), rev-vdW-DF2, RPBE and ωB97M-V are such single points on r²SCAN+rVV10's structures, and not those methods' own minima or saddles. RPBE has no dispersion term, so can put a state that dispersion binds, as it does a large adsorbed molecule, far too high.", "search": "Each changed surface was searched with the potential PET-MAD-S 1.6, learned from r²SCAN without spin, with D3(BJ) added, in 432 relaxations from random starts, short hot dynamics, ligands placed anew, hops of anions and hops of protons. Only forms in which every ligand is whole and bonded to the reacting atom, and no other metal atom has moved by over 1.6 Å, were counted. Those counts include a deeper search, from new starts and with more moves of anions, for the surface with 1 hfac on its Al atom and 1 H on its O atoms and the surface with 2 hfac on its Al atom and 2 H on its O atoms. Molecules' shapes and spins were searched with the learned potential OrbMol-v2. DFT relaxed the lowest one or few of each, and its own lowest is given. A lower form may exist."}, "known_errors": ["This sort missed our check against whether acetylacetone etches oxide powders continuously, a little or not at all, which tests only an order. Over 9 cases, the energy of an atom's whole removal from one flat face in r²SCAN+rVV10 put 7 of 20 like pairs (35%) in the measured order, where the mark was 75% and chance gives 50%. So these energies alone don't tell which oxides an acid etches. No other acid was tested. Split afterwards, 4 of 6 pairs of one valence were right, but only 3 of the other 14. The likely reason is that these energies lack the entropy of the gas that is used up, and so favour a metal that takes more ligands.", "A search with twice the effort and another seed led DFT to a form of one of the changed surfaces over 0.1 eV lower in 11 of 46 repeated cases (by up to 1.33 eV). Those repeats were made without any deeper search. On halides, slabs with 1.5 to 2.1 times the atoms changed 12 cases' energies by 0.076 eV on average (2.1% of their mean size), and by at most 0.22. VASP, on the same structures and where it found the same total moments, changed 26 cases' energies by 0.035 eV on average (1.3% of their mean size), and by at most 0.18. A finer k-mesh changed 24 cases' energies by 0.007 eV on average (0.2% of their mean size), and by at most 0.08.", "With two or more ligands on the atom, one search alone can miss a far lower form. ", "Molecules and crystals passed our check of the changes between like cases, against measured or tabulated enthalpies, which include the vibrations that these energies lack. r²SCAN+rVV10's mean errors, with their shares of the enthalpies' mean size, were 0.17 eV (5%) for 19 sublimations of halides, 0.10 eV (9%) for 13 gaseous dimers and adducts, 0.31 eV (33%) for 9 gas reactions that each exchange two to four F for Cl (half of it from InF₃ alone) and 0.33 eV (35%) for 4 reactions that form gaseous acetylacetonates. In the first two groups its values mostly lie above the enthalpies. On r²SCAN+rVV10's structures the four shares were 4, 8, 50 and 52% in HSE06-D3(BJ); 11, 10, 39 and 46% in rev-vdW-DF2; 43, 42, 41 and 53% in RPBE; 4, 5, 35 and 24% in ωB97M-V.", "Energies are electronic ones, extrapolated to no smearing, with no zero-point, thermal or entropy terms and no spin–orbit coupling. They hold for this slab and coverage, and the slab's size wasn't varied for this case.", "These are differences between minima. No barrier was calculated, nor any decomposition of the ligands, and each gas is the one written molecule, though some would condense or form larger ones."], "doubts": ["Some of these results are doubtful; see the notes after them."], "values": [{"quantity": "energy to take up the last ligand from its acid", "definition": "[the surface with 1 hfac on its Al atom and 1 H on its O atoms] + Hhfac → [the surface with 2 hfac on its Al atom and 2 H on its O atoms]", "eV": {"r²SCAN+rVV10": -2.76, "HSE06-D3(BJ)": -2.34, "rev-vdW-DF2": -2.34, "RPBE": -0.9, "ωB97M-V": -2.64}, "agreement": "The 4 methods with dispersion agree on the sign, and span 0.42 eV, or 15% of r²SCAN+rVV10's value. RPBE, without dispersion, has the same sign as r²SCAN+rVV10."}], "notes": ["In the search for the surface with 1 hfac on its Al atom and 1 H on its O atoms, the learned potential met a form 0.24 eV below its own lowest, in which a ligand broke up or bonded to another atom than a metal's, and which DFT didn't calculate. That form was passed over, so the state may be metastable."], "states": {"about": "All of these are r²SCAN+rVV10's, unless a key names another method. An atom's number is its place in the cell, and a bonded neighbour is any atom within about 1.3 times the sum of the covalent radii. A slab's gap and edges are those of the whole thin slab at its k-points, surface states and underside included, so they aren't the material's own. The dipole is the whole cell's, and is positive where its positive end is on top. Numbers differ from state to state. Positions are those of the reacting atom, its ligands and their bonded neighbours, or of the atoms around a vacancy, with the vacuum along +z.", "each": [{"state": "the starting surface", "formula": "Al₅₆O₈₄", "bonded_neighbours_Å": {"Al139": "O130 1.69, O126 1.69, O118 1.69"}, "bonds_that_tie_it_to_the_surface_Å": {"Al139": [1.69, 1.69, 1.69]}, "bader_charges_e": {"Al139": 2.55}, "gap_eV": {"r²SCAN+rVV10": 5.37, "HSE06-D3(BJ)": 6.18}, "band_edges_from_the_vacuum_eV": {"r²SCAN+rVV10": {"highest_filled": -6.65, "lowest_empty": -1.28}, "HSE06-D3(BJ)": {"highest_filled": -7.37, "lowest_empty": -1.19}}, "dipole_e_Å": 0.01, "positions_Å": "O118 10.56 3.56 12.62; O126 8.71 5.81 12.62; O130 7.69 3.08 12.62; Al139 8.98 4.15 12.76"}, {"state": "the surface with 1 hfac on its Al atom and 1 H on its O atoms", "formula": "Al₅₆C₅H₂O₈₆F₆", "other_starts_relaxed_by_dft_lie_higher_by_eV": [0.02, 0.09, 0.09], "bonded_neighbours_Å": {"Al139": "O118 1.72, O126 1.73, O130 1.74, O141 1.88", "H155": "O119 0.96"}, "bonds_that_tie_it_to_the_surface_Å": {"Al139": [1.72, 1.73, 1.74]}, "ligands'_bonds_to_metal_atoms_Å": ["hfac: O141–Al139 1.88, O153–Al135 1.85"], "rise_from_its_starting_place_Å": 0.38, "bader_charges_e": {"Al139": 2.58, "O141": -1.31, "O153": -1.33, "sum over the ligands": -0.93}, "gap_eV": {"r²SCAN+rVV10": 2.59, "HSE06-D3(BJ)": 3.73}, "dipole_e_Å": -0.21}, {"state": "the surface with 2 hfac on its Al atom and 2 H on its O atoms", "formula": "Al₅₆C₁₀H₄O₈₈F₁₂", "other_starts_relaxed_by_dft_lie_higher_by_eV": [0.05, 0.07, 0.07, 0.08, 0.19, 0.22], "bonded_neighbours_Å": {"Al139": "O118 1.72, O126 1.74, O130 1.91, O141 1.96, O156 2.05", "H155": "O130 0.97", "H170": "O121 0.96"}, "bonds_that_tie_it_to_the_surface_Å": {"Al139": [1.72, 1.74, 1.91]}, "ligands'_bonds_to_metal_atoms_Å": ["hfac: O141–Al139 1.96, F144–Al140 2.16, O153–Al135 1.83", "hfac: O156–Al139 2.05, F159–Al138 2.04, O168–Al136 1.83"], "rise_from_its_starting_place_Å": 0.62, "bader_charges_e": {"Al139": 2.6, "O141": -1.26, "O153": -1.34, "O156": -1.27, "O168": -1.34, "sum over the ligands": -1.9}, "gap_eV": {"r²SCAN+rVV10": 2.19, "HSE06-D3(BJ)": 3.33}, "band_edges_from_the_vacuum_eV": {"r²SCAN+rVV10": {"highest_filled": -6.22, "lowest_empty": -4.03}, "HSE06-D3(BJ)": {"highest_filled": -7.01, "lowest_empty": -3.68}}, "dipole_e_Å": 0.18, "positions_Å": "O118 10.53 3.57 12.63; O121 13.20 4.18 12.63; O126 8.72 5.73 12.58; O130 7.74 3.16 12.65; Al135 12.58 7.24 13.12; Al136 5.41 1.05 13.14; Al138 9.88 -0.51 13.03; Al139 9.14 4.24 13.38; Al140 8.09 8.76 12.97; O141 9.89 5.28 14.86; C142 9.69 6.34 15.47; C143 8.23 6.85 15.63; F144 8.10 8.12 15.03; F145 7.34 6.05 15.09; F146 7.91 7.06 16.90; C147 10.62 7.11 16.19; C148 11.98 7.23 15.96; C149 12.87 7.77 17.10; F150 13.72 6.80 17.48; F151 12.18 8.15 18.18; F152 13.61 8.81 16.69; O153 12.66 6.97 14.93; H154 10.23 7.70 17.01; H155 7.10 3.02 13.37; O156 8.61 2.99 14.92; C157 8.70 1.89 15.49; C158 10.11 1.26 15.63; F159 10.10 -0.05 15.00; F160 11.06 1.95 15.09; F161 10.40 0.98 16.89; C162 7.70 1.16 16.17; C163 6.35 1.10 15.91; C164 5.42 0.45 16.96; F165 6.06 0.08 18.07; F166 4.82 -0.63 16.44; F167 4.47 1.32 17.30; O168 5.72 1.50 14.89; H169 8.05 0.51 16.96; H170 13.46 4.43 13.53"}, {"state": "Hhfac", "formula": "C₅H₂O₂F₆", "bonded_neighbours_Å": {"H1": "O14 1.01"}, "bader_charges_e": {"H1": 0.65, "O14": -1.16}}]}, "notes_on_the_results": {"doubts": ["In the surface with 2 hfac on its Al atom and 2 H on its O atoms the ligands come within 2.7 Å of their periodic images, so its energy is that of a crowded layer."]}, "run_times": ["r²SCAN+rVV10 relaxation in our DFT code, with the learned potential PET-MAD choosing the steps, 12 runs (140 to 170 atoms): 36 to 199 s each on 16 vCPUs (AMD EPYC, Intel Xeon).", "r²SCAN+rVV10 single point in our DFT code, with a search for lower electronic states, 12 runs (140 to 170 atoms): 47 to 113 s each on 16 vCPUs (AMD EPYC, Intel Xeon).", "search for low forms with the learned potential PET-MAD and D3(BJ), 6 runs (142 to 170 atoms): 1,473 to 5,005 s each on 16 vCPUs (AMD EPYC, Intel Xeon).", "search for low forms with the learned potential PET-MAD and D3(BJ) (140 atoms): 2,277 s on 32 vCPUs (Intel Xeon).", "rev-vdW-DF2 single point in our DFT code, with a search for lower electronic states, 3 runs (140 to 170 atoms): 32 to 49 s each on 16 vCPUs (AMD EPYC).", "RPBE single point in our DFT code, with a search for lower electronic states, 3 runs (140 to 170 atoms): 20 to 32 s each on 16 vCPUs (AMD EPYC).", "HSE06-D3(BJ) single point in our DFT code, with a search for lower electronic states (140 atoms): 16 s on one H200.", "ωB97M-V single point in our DFT code, with a search for lower electronic states (140 atoms): 20 s on one H200.", "HSE06-D3(BJ) single point in our DFT code, with a search for lower electronic states, 2 runs (155 to 170 atoms): 20 to 22 s each on one H100.", "ωB97M-V single point in our DFT code, with a search for lower electronic states, 2 runs (155 to 170 atoms): 39 s each on one H100.", "search for a molecule's low forms with the learned potential OrbMol-v2 (15 atoms): 82 s on 8 vCPUs (AMD EPYC).", "r²SCAN+rVV10 relaxation of a molecule in our DFT code, with the learned potential OrbMol-v2 choosing the steps (15 atoms): 27 s on 16 vCPUs (AMD EPYC).", "r²SCAN+rVV10 single point of a molecule in our DFT code, with a search for lower electronic states (15 atoms): 29 s on 16 vCPUs (AMD EPYC).", "rev-vdW-DF2 single point of a molecule in our DFT code, with a search for lower electronic states (15 atoms): 20 s on 16 vCPUs (AMD EPYC).", "RPBE single point of a molecule in our DFT code, with a search for lower electronic states (15 atoms): 13 s on 16 vCPUs (AMD EPYC).", "HSE06-D3(BJ) single point of a molecule in our DFT code, with a search for lower electronic states (15 atoms): 19 s on one H200.", "ωB97M-V single point of a molecule in our DFT code, with a search for lower electronic states (15 atoms): 22 s on one H200."]}